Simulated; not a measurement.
{"formula": "ZnTe", "space_group": "P6_3mc", "property": "orbital make-up of the electronic states", "method": {"name": "r²SCAN+rVV10, with Löwdin's projections of the states", "program": "our DFT code", "known_error": "In our tests on 61 crystals, our DFT code and VASP agreed within 0.05 eV on a centre and 1 point on a share nine times in ten, but another choice of orbitals often changes a share by 10 to 60% of itself, and typically moves a centre by 0.1 eV, or by 0.3 for an early metal's d and 0.7 for a metal's p."}, "notes": ["Our DFT code projects the states on free atoms' orbitals, made orthogonal by Löwdin's method, and our own script averages over energy, so counts and shares are approximate.", "A shell's centre is the mean energy of the middle 80% of its filled states, over all its element's atoms, and its marks are the means around their 10% and 90% points. Its count includes its share of the bonds, so a formally empty shell has one too.", "In our tests against measurement (in arXiv:1505.05245 and arXiv:2007.11150), r²SCAN put the d states of Zn and Cd 1.6 to 3.2 eV too high.", "Energies are from the valence-band top, and states are counted down to −17 eV. A shell may have gaps between its marks, so its centre is a mean and needn't be a level. Weight in a distant band can pull a mark far out, and the centre too.", "The shares of the highest filled and the lowest empty state are means over any states that are degenerate with them. Those within 0.3 eV can differ, since a flatter band nearby can outweigh that state.", "These states are calculated without spin–orbit coupling, which would split Te 5p.", "The remaining notes are on the crystal's structure and ground state.", "A real form can lie above another if it is made at high pressure or temperature. DFT can also misrank two forms, as r²SCAN puts rutile above anatase, and hcp Co above bcc.", "The gap in r²SCAN+rVV10 is typically 20 to 30% too narrow, by our tests.", "With spin–orbit coupling a gap in r²SCAN+rVV10 is usually too narrow, so it needn't be nearer the real one than the gap without."], "caution": "Some of these results are doubtful; see the notes after them.", "values": {"filled_shells": {"Zn 3d": {"electrons_per_atom": 10.0, "centre_eV": -6.98, "lower_mark_eV": -7.1, "upper_mark_eV": -6.8}, "Te 5s": {"electrons_per_atom": 1.9, "centre_eV": -11.26, "lower_mark_eV": -11.8, "upper_mark_eV": -8.0}, "Te 5p": {"electrons_per_atom": 5.1, "centre_eV": -2.53, "lower_mark_eV": -5.4, "upper_mark_eV": -1.0}}, "shares_within_0.3_eV_of_the_valence_band_top_percent": {"Te 5p": 92, "Zn 3d": 4, "the rest": 3}, "shares_within_0.3_eV_of_the_conduction_band_bottom_percent": {"Te 5s": 19, "Te 5p": 15, "the rest": 66}, "shares_of_the_highest_filled_state_percent": {"Te 5p": 93, "Zn 3d": 5, "the rest": 2}, "shares_of_the_lowest_empty_state_percent": {"Te 5s": 33, "the rest": 66}}, "structure": {"cell": {"a": 4.288, "c": 7.066}, "sites": [["Zn", "2b", "1/3", "2/3", 0], ["Te", "2b", "1/3", "2/3", 0.3732]], "relaxed_in": "r²SCAN+rVV10", "starting_structure": "a measured one from the Crystallography Open Database"}, "ground_state": {"method": "r²SCAN+rVV10", "program": "our DFT code", "energy_above_hull_meV_per_atom": 6, "magnetic_order": "none"}, "notes_on_the_results": {"notes": ["The rest of the states lies in shells that aren't named, such as most elements' outer s, or in no orbital, as between the atoms. At the conduction-band bottom it is so large that the named shells are a poor description. Most metals' empty p shells aren't projected on, so their neighbours' counts and shares take in part of that weight.", "The remaining notes are on the crystal's structure and ground state.", "The crystal lies 6 meV per atom above another structure of this formula, a measured one (COD 1523214) in space group F-43m."]}, "run_times": {"this_property": ["Our DFT code, r²SCAN+rVV10 single point with density of states (4 atoms, 196 k-points, 1,800-point k-mesh for the density of states): 28 s on 4 vCPUs (AMD EPYC)."]}}